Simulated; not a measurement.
{"formula": "ZrSiO4", "space_group": "I4_1/amd", "property": "the gap, split-off energies, and Rashba and valley splittings of an insulator", "method": {"name": "a study of the band edges with spin–orbit coupling, starting from the crystal as relaxed in r²SCAN", "program": "dft", "settings": {"functional": "r2SCAN"}, "run_in": "r²SCAN with spin–orbit coupling", "as_run": ["The DFT code calculated the crystal again in r²SCAN with spin–orbit coupling, self-consistently and with no atom moved."], "in_general": "The DFT code finds the band edges self-consistently with spin–orbit coupling, on the ground state's structure. A Rashba or other linear coefficient is half the slope at which the spins' branches part, from where time reversal joins them. In r²SCAN, split-off energies lie typically 5% under the measurements in Carrier and Wei (arXiv:cond-mat/0403409). One giant Rashba splitting matches Sakano's photoemission (arXiv:1205.3005). The gaps are too narrow. The DFT code gives the levels and spins. Our own scripts take their differences and slopes, and take the crystal field out of a split-off energy by Hopfield's model."}, "notes": ["The DFT code calculated the crystal again in r²SCAN with spin–orbit coupling, self-consistently and with no atom moved.", "The crystal has an inversion, which with time reversal keeps every level twofold, so no band's spins are split."], "structure": {"origin_choice": 2, "cell": {"a": 6.624, "c": 5.988}, "sites": [["Zr", "4a", 0, 0.75, 0.125], ["Si", "4b", 0, 0.25, 0.375], ["O", "16h", 0, 0.066, 0.1959]], "relaxed_in": "r²SCAN", "starting_structure": "a measured one from the Crystallography Open Database"}, "values": {"band_gap_with_spin–orbit_coupling_in_r²SCAN_in_eV": 5.24, "split-off_energy_of_the_valence_edge_in_r²SCAN_in_eV": null, "spin_splitting_at_the_valence_edge_in_r²SCAN_in_meV": 0, "linear_coefficient_of_the_valence_edge's_spin_splitting_in_r²SCAN_in_eV_Å": 0, "share_of_Rashba's_pattern_in_the_valence_edge's_spins_in_r²SCAN_in_%": 0, "share_of_the_valence_edge's_spins_on_one_axis_in_r²SCAN_in_%": null, "overall_share_of_the_valence_edge's_spins_on_one_axis_in_r²SCAN_in_%": null, "split-off_energy_of_the_conduction_edge_in_r²SCAN_in_eV": null, "spin_splitting_at_the_conduction_edge_in_r²SCAN_in_meV": 0, "linear_coefficient_of_the_conduction_edge's_spin_splitting_in_r²SCAN_in_eV_Å": 0, "share_of_Rashba's_pattern_in_the_conduction_edge's_spins_in_r²SCAN_in_%": 0, "share_of_the_conduction_edge's_spins_on_one_axis_in_r²SCAN_in_%": null, "overall_share_of_the_conduction_edge's_spins_on_one_axis_in_r²SCAN_in_%": null, "valley_splitting_of_the_valence_edge_in_r²SCAN_in_meV": 0}, "notes_on_the_results": {"notes": ["Band gap with the coupling: 5.24 eV, indirect, from a point near k = (0, 0, 0.13) to a point near k = (0.42, 0.42, 0.48), against 5.24 eV without it. Here k is in the reciprocal axes of the conventional cell.", "Without the coupling, neither edge is a threefold level that lies clear of the other bands, so no split-off energy is given."]}, "run_times": {"this_calculation": ["r²SCAN+SOC single point with band energies (12 atoms, 4×4×4 k-mesh, with a search for the band edges over many further k-points): 77 s on 16 vCPUs (Intel Xeon)."]}}